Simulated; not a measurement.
{"formula": "CuGaSnSe4", "space_group": "I-4", "property": "refractive index and optical absorption", "method": {"name": "r²SCAN+rVV10 by independent particles, moved to HSE06's gap, without excitons, local fields, phonons or spin–orbit coupling", "program": "dft", "known_error": "In our tests on 54 crystals with direct gaps over 1.2 eV, it missed the refractive index measured below the gap by 3% on average, while Abbe numbers were about a quarter too high, and absorption near the edge was often only half the measured."}, "notes": ["The onsets share the error of HSE06's gap. In our tests on 80 compounds of Cu or Ag, HSE06 missed the measured gap by 0.35 eV on average, and was usually too narrow.", "The remaining notes are on the crystal's structure and ground state.", "r²SCAN+rVV10 puts Cu's and Ag's filled d levels too high, so such a compound's gap is typically 0.6 to 1.1 eV too narrow, and can close."], "caution": "Some of these results are doubtful; see the notes after them.", "structure": {"cell": {"a": 5.562, "c": 11.108}, "sites": [["Cu", "2a", 0, 0, 0], ["Ga", "2b", 0, 0, 0.5], ["Sn", "2c", 0, 0.5, 0.25], ["Se", "8g", 0.2249, 0.2737, 0.8746]], "relaxed_in": "r²SCAN+rVV10", "starting_structure": "a calculated one from the Materials Project"}, "values": {"refractive_index_at_long_wavelengths": 2.92, "electronic_permittivity": 8.51, "refractive_index_at_589_nm": 3.44, "refractive_index_at_589_nm_by_polarisation": {"across c": 3.44, "along c": 3.45}, "birefringence_at_long_wavelengths": 0.036, "birefringence_at_589_nm": 0.017, "abbe_number": null, "onset_of_direct_absorption_at_1_per_μm_eV": 1.43, "onset_above_band_gap_eV": 0.03, "onset_of_direct_absorption_at_10_per_μm_eV": 2.15, "direct_absorption_at_589_nm_per_μm": 8.9, "efficiency_of_an_ideal_solar_cell_0.5_μm_thick_by_direct_absorption_percent": 31.8}, "ground_state": {"method": "r²SCAN+rVV10", "program": "dft", "energy_above_hull_meV_per_atom": 12, "magnetic_order": "none"}, "notes_on_the_results": {"notes": ["Every transition is moved up by 0.63 eV, which makes the least direct gap 1.41 eV, as in HSE06. That is also its band gap.", "The transition across r²SCAN+rVV10's least direct gap, at Γ, is allowed: its Kane energy 2|p|²/m is 5.09 eV, as a mean over polarisations (5.4 across c and 4.4 along c). That is summed over the 3 transitions within about 0.03 eV of the lowest.", "Up to 8 eV, the mean ε₂, smoothed, has peaks of 6.6 at 2.5 eV, 8.2 at 3.5 eV, 9.5 at 5.6 eV and 9.7 at 6.1 eV.", "Light of 589 nm lies above the direct gap, so the index there is the real part of a complex one, which we haven't tested and which can change fast with the wavelength. The mean index doesn't rise from 656 nm to 486, where it is 3.32 and 2.93, so it has no Abbe number.", "Sunlight (AM1.5G) offers 32.5 mA/cm² above the band gap of 1.41 eV, of which a film 500 nm thick on a mirror, with no reflection at its front, absorbs 31.1. With only the radiative loss of a perfect absorber with that gap, a film's efficiency would be 31.8%.", "Spin–orbit coupling, which is left out, narrows the least direct gap by 0.10 eV, and may move the onsets by as much."]}, "run_times": {"this_property": ["HSE06 single point with band energies (7 atoms, 5×5×5 k-mesh, bands at 4 k-points): 48 s on 16 vCPUs (AMD EPYC).", "r²SCAN+rVV10 single point with independent-particle optics, 2 runs (7 atoms, 200 k-points): 43 s (1 k-point for the optics, 12 empty bands) and 7.1 min (32 empty bands) on 4 vCPUs (AMD EPYC).", "Together these used 44 vCPU-minutes."]}}